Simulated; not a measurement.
{"step": "ScCl3* → ScCl2* + Cl*", "face": "ScSi(010)", "about": "Part of a network of reactions for the thermal atomic layer deposition of ScSi on itself. The slab was cut from the crystal at rev-vdW-DF2's lattice (a = 3.975, b = 9.870, c = 3.658 Å), and is 7.6 Å thick, with its lowest 50% of atoms held and Sc and Si outermost. In rev-vdW-DF2 it had the lowest surface energy of 26 endings of 9 low-index faces that aren't polar, each in its smallest cell, at chemical potentials midway between those of the film's equilibria with its two neighbouring solids. In rev-vdW-DF2's tests of this slab with Cl, CO and an adatom, a finer k-mesh than the energies' moved an energy of adsorption by up to 0.01 eV (0.6%), a wider cell (where the site was the same) by 0.007 eV (0.3%), and more held layers by 0.02 eV (1.1%), where the percentages are of those energies' mean size. Its low work function can bring the program's warning of density in the vacuum, but 7.5 Å more vacuum moved the energies of HN(CH₃)₂, CH₃ and Br by at most 0.001 eV (0.1% of their binding).", "method": "Plane-wave PAW DFT in our DFT code. rev-vdW-DF2 made the structures and vibrations, from starts that learned potentials proposed, and r²SCAN+rVV10, optB88-vdW and RPBE are single points on those structures. optB88-vdW is close kin to rev-vdW-DF2, so their agreement shows little, and RPBE has no dispersion, so it binds large fragments too weakly. A star marks what is adsorbed. Each fragment is alone in its cell on a clean face, where a film that grows is crowded and rough. Energies are electronic, with no zero-point energy unless they say so. The slab is Sc32Si32, with its lowest 32 atoms held, in a cell of 1.16 nm² by 22.5 Å, with a dipole correction. Its k-mesh is 2×2 shifted for structures and 3×3 for energies, which are extrapolated from a Gaussian smearing of 0.2 eV. Each energy had a search for lower electronic states. rev-vdW-DF2's also tested for a magnet, and the other methods have spin only where it found one. Wavenumbers are with the slab held still, so by the reduced mass the stretch of a bond to one of its atoms is too low, by up to about half where that atom is much the lighter. Reactants and products are each at their lowest found, and apart, from runs that aren't among those timed here. For a metal complex that any cycle doses, a whole silane, H2, O2, O3 and N2O, that is only among the forms in which it lands from the gas. Free molecules and solids were relaxed in rev-vdW-DF2 too, in cells and meshes of their own, and each method has one cutoff for them and the slab. Atoms count as bonded within 1.22 times the sum of their covalent radii plus 0.1 Å, and hollows of different stacking aren't told apart.", "search": "The learned potential PET-MAD began 18 scans and 40 guesses with the bonds half made, and refined the lowest, which it also tried at 24 other places. Another learned potential climbed from 32 copies of the lowest tops. DFT tried 1 of the lowest paths, and a lower one may exist. Moves between sites and conformers are taken to be faster than the step. One calculator jumped between all these structures, which is the likely cause of any warning on its trajectory's energy.", "known_errors": ["Against 15 barriers of small molecules on Ru, Rh, Ir and NiAl, derived from measurements (three are those of functionals that match molecular beams, one of them RPBE), the mean absolute error was 0.41 eV (46% of the mean size) in rev-vdW-DF2, 0.50 (55%) in r²SCAN+rVV10, 0.35 (39%) in optB88-vdW and 0.16 (18%) in RPBE. On average rev-vdW-DF2 put the 7 from the gas 0.56 eV (77%) too low, the 5 splittings on the surface 0.29 eV (31%) too low and the 3 recombinations 0.28 eV (22%) too high. In rev-vdW-DF2, 29 differences between them of over 0.2 eV (0.87 on average) were 58% off, and 86% had the right sign. So rev-vdW-DF2 missed our pass mark (0.2 eV and 25%, with differences under 50% off and 85% right in sign). RPBE met it. Trends between faces are barely tested. No measured case had a halogen, a precursor or a large ligand, or was on Mo or a silicide.", "In all 26 whole reactions that were checked against tabulated enthalpies (of metal halides, carbonyls and RuO₄), all four methods put the way from the gaseous precursor to the film too far uphill, by a mean 1.6 to 1.9 eV a molecule (47% to 57% of the mean size). Their spread doesn't show this error, and how it's shared among the steps is unknown.", "A random 162 steps were searched again on PET-MAD alone, about three times as hard and from another seed. In rev-vdW-DF2 its top was over 0.1 eV lower (about 14% of a typical barrier) in 24, and that much higher in 11. Only 10 of the lower ones were converged saddles that lead to the products, and those were at most 0.5 eV lower.", "As a test of the program alone, VASP made r²SCAN+rVV10 single points on the same structures for 1099 steps of smaller fragments without spin. Its barriers differed from our DFT code's by a mean 0.004 eV (0.6% of their mean size), and by at most 0.03."], "outcome": "The top is a saddle that was converged on DFT's forces, with a negative curvature along its mode. DFT relaxations from its two sides gave the structures before and after it. Those could stop at 0.05 eV/Å, so either may be a shelf and no true minimum.", "top_above_the_reactants_eV": {"rev-vdW-DF2": 0.79, "r²SCAN+rVV10": 0.75, "optB88-vdW": 0.76, "RPBE": 0.73, "range": "0.06 eV, 8% of their mean size (0.04 eV without RPBE)"}, "top_above_the_free_molecule_eV": {"rev-vdW-DF2": -3.2, "r²SCAN+rVV10": -3.47, "optB88-vdW": -3.37, "RPBE": -2.14, "range": "1.33 eV, 44% of their mean size (0.27 eV without RPBE)", "signs": "agree"}, "reaction_energy_eV": {"rev-vdW-DF2": 0.64, "r²SCAN+rVV10": 0.55, "optB88-vdW": 0.62, "RPBE": 0.51, "range": "0.13 eV, 22% of their mean size (0.09 eV without RPBE)", "signs": "agree"}, "rates": {"about": "By transition-state theory, at kT/h over the highest in free energy of the top and the two sides, with no tunnelling, diffusion or count of equivalent paths. Where two fragments meet, a constant is per site, and is to be multiplied by both coverages. The adsorbate's atoms vibrate harmonically on a rigid slab, with imaginary modes and those under 50 cm⁻¹ raised to that, which understates the entropy of what is loosely bound.", "°C": [200, 300, 400], "forward": {"rev-vdW-DF2_zero_point_change_to_the_top_eV": -0.02, "rev-vdW-DF2_prefactor_over_the_top_at_300_°C_per_s": "5.1e+12", "log10_rate_constant_per_s": {"rev-vdW-DF2": [4.4, 5.9, 6.9], "r²SCAN+rVV10": [4.8, 6.2, 7.2], "optB88-vdW": [4.8, 6.2, 7.2], "RPBE": [5.1, 6.5, 7.4], "range": [0.7, 0.6, 0.5], "range_without_RPBE": [0.4, 0.3, 0.3]}}, "backward": {"rev-vdW-DF2_zero_point_change_to_the_top_eV": 0.0, "rev-vdW-DF2_prefactor_over_the_top_at_300_°C_per_s": "1.7e+12", "log10_rate_constant_per_s": {"rev-vdW-DF2": [10.7, 10.9, 11.1], "r²SCAN+rVV10": [10.1, 10.5, 10.8], "optB88-vdW": [10.8, 11.0, 11.2], "RPBE": [9.9, 10.3, 10.6], "range": [0.9, 0.7, 0.6], "range_without_RPBE": [0.7, 0.5, 0.4]}}, "from_the_gas": {"about": "Of an ideal gas that is trapped at every collision, and then either leaves or takes this step, on 15 sites a nm².", "collisions_per_site_and_s_at_10_Pa": [6600.0, 6000.0, 5500.0], "log10_chance_per_collision": {"rev-vdW-DF2": [0.0, 0.0, 0.0], "r²SCAN+rVV10": [0.0, 0.0, 0.0], "optB88-vdW": [0.0, 0.0, 0.0], "RPBE": [0.0, 0.0, 0.0], "range": [0.0, 0.0, 0.0], "range_without_RPBE": [0.0, 0.0, 0.0]}}}, "in_rev-vdW-DF2": {"apart": {"ScCl3*": "Sc to 3 Sc and 1 Si; Cl to 1 Sc (×3)", "ScCl2*": "Sc to 4 Sc and 1 Si; Cl to 1 Sc (×2)", "Cl*": "Cl to 2 Sc"}, "along_the_path": {"before": {"eV_against_the_top_on_the_structures_mesh": -0.79, "parting_Sc1–Cl4_Å": 2.44, "bonded": "Sc to 3 Sc and 1 Si; Cl to 1 Sc (×3)"}, "top": {"eV_against_the_top_on_the_structures_mesh": 0.0, "parting_Sc1–Cl4_Å": 3.71, "bonded": "Sc to 4 Sc and 1 Si; Cl to 1 Sc (×3)"}, "after": {"eV_against_the_top_on_the_structures_mesh": -0.07, "parting_Sc1–Cl4_Å": 4.35, "bonded": "Sc to 4 Sc and 1 Si; Cl to 1 Sc (×2); Cl to 2 Sc"}}, "at_the_top": {"bonds_to_the_slab_Å": {"Sc1–Si(s)": [2.59], "Sc1–Sc(s)": [3.3, 3.32, 3.41, 3.51], "Cl2–Sc(s)": [2.55], "Cl3–Sc(s)": [2.56], "Cl4–Sc(s)": [2.45]}, "own_bonds_Å": {"Sc1–Cl2": 2.45, "Sc1–Cl3": 2.46}, "bader_charge_e": -1.05, "bader_charges_e": {"Sc1": 1.24, "Cl2": -0.76, "Cl3": -0.76, "Cl4": -0.76}, "work_function_eV": {"clean": 2.93, "with_it": 3.8}, "d_band_centre_of_the_bonded_atoms_when_clean_eV": 1.38, "moment_of_the_cell_μB": 1.23, "largest_move_of_a_slab_atom_Å": 0.18, "wavenumbers_cm-1": "75i 52 59 73 79 90 168 174 192 230 264 335", "structure_Å": "Sc1 0.00 0.00 2.14; Cl2 -0.10 2.39 2.66; Cl3 0.45 -2.36 2.68; Cl4 3.60 0.89 2.29; Si(s) 0.14 -0.07 -0.45; Sc(s) -2.56 -0.10 0.07; Sc(s) -0.13 2.64 0.13; Sc(s) 2.88 -0.02 0.13; Sc(s) 0.33 -2.76 0.15"}}, "run_times": ["a search for a fragment's poses with the learned potential PET-MAD (68 atoms): 387 s on 16 vCPUs (Intel Xeon).", "a search for a step's saddles with the learned potential PET-MAD (68 atoms): 245 s on 16 vCPUs (AMD EPYC).", "rev-vdW-DF2 search for a saddle and its ends in our DFT code, with the learned potential PET-MAD choosing the steps (68 atoms): 594 s on 16 vCPUs (AMD EPYC).", "rev-vdW-DF2 relaxation of a slab in our DFT code (64 atoms): 66 s on 16 vCPUs (Intel Xeon).", "rev-vdW-DF2 single point on a slab in our DFT code, with a search for lower electronic states, 3 runs (64 to 68 atoms): 38 to 219 s each on 16 vCPUs (AMD EPYC, Intel Xeon).", "r²SCAN+rVV10 single point on a slab in our DFT code, with a search for lower electronic states, 2 runs (64 to 68 atoms): 267 to 457 s each on 16 vCPUs (Intel Xeon).", "optB88-vdW single point on a slab in our DFT code, with a search for lower electronic states, 2 runs (64 to 68 atoms): 47 to 203 s each on 16 vCPUs (AMD EPYC).", "RPBE single point on a slab in our DFT code, with a search for lower electronic states, 2 runs (64 to 68 atoms): 60 to 467 s each on 16 vCPUs (Intel Xeon).", "searches for saddles and their ends with a learned potential, and not DFT (68 atoms): 15 s on one shared H100.", "rev-vdW-DF2 force constants of an adsorbate by finite differences in our DFT code (68 atoms): 524 s on 16 vCPUs (Intel Xeon)."]}